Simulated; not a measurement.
{"formula": "C2H4N4O", "space_group": "P2_1/c", "property": "relaxed structure and formation energy", "method": {"name": "r²SCAN+rVV10", "program": "dft", "known_error": "On molecular and organic crystals with hydrogen in our tests, none with a Hubbard U, it put 14 formation energies 0.1 eV per atom below their measured enthalpies, and made volumes 5% too small, on average. Its competing phases and elements may have used any of our builds. Put on one zero, their energies agreed within 0.13 meV per atom in nine of ten, but about one magnetic run in fifty ended in another state."}, "notes": ["The hull is built from a list of measured and predicted phases of these elements, in the same method. Most of those were relaxed by a learned potential and then loosely by DFT, which in a few left the potential's cell as it was.", "The formation energy leaves out zero-point energy, which matters with so much hydrogen, and in our tests those of compounds rich in N–H bonds lay 0.06 to 0.19 eV per atom below their measured enthalpies.", "The cohesive energy is relative to free atoms, and not to free molecules.", "An organic compound can lie far above the hull and still keep, since its bonds change only over high barriers.", "The groups are judged by their atoms' distances, and leave out bonds to metals.", "A label such as C1 counts that element's sites, in the structure's order.", "The formation energy is relative to graphite, H₂ molecules, O₂ molecules and N₂ molecules.", "Our list of phases has no other structure of this formula, so none was compared.", "In a crystal of molecules, the gap in r²SCAN+rVV10 was typically 35 to 45% narrower than by G₀W₀ in our tests."], "values": {"formation_energy_eV_per_atom": -0.126, "energy_above_hull_meV_per_atom": 300, "cohesive_energy_eV_per_atom": 4.38, "band_gap_eV": 4.25, "gap_is_direct": true, "least_direct_gap_eV": 4.25, "density_g_per_cm3": 1.61, "volume_Å3_per_atom": 9.37, "magnetic_order": "none", "covalent_groups_of_non_metals_per_formula_unit": {"C2H4N4O": 1}, "dimensions_of_bonding": 0, "is_polar": false, "nearest_neighbours_Å": {"H–N": 1.02, "C–H": 1.1, "N–N": 1.13, "C–O": 1.24}, "neighbours": {"C1": "1 O at 1.24 Å, 1 N at 1.33 Å (O–C–N 124°) and 1 C at 1.51 Å", "C2": "2 H at 1.10 Å (108° apart), 1 N at 1.47 Å and 1 C at 1.51 Å (N–C–C 111°)", "H1 and H2": "1 N at 1.02 Å, facing 1 O at 1.92 to 1.99 Å (N–H···O 143 to 170°)", "H3 and H4": "1 C at 1.10 Å", "O": "1 C at 1.24 Å", "N1": "2 H at 1.02 Å (117° apart) and 1 C at 1.33 Å", "N2": "1 N at 1.22 Å and 1 C at 1.47 Å (N–N–C 116°)", "N3": "2 N at 1.13 and 1.22 Å (173° apart)", "N4": "1 N at 1.13 Å"}, "lowest_mixture_of_other_formulas": [{"formula": "NH4CH2O2N", "space_group": "Ibam", "share_of_atoms": 0.5, "formation_energy_eV_per_atom": -0.731, "structure_is_from": "the Materials Project"}, {"formula": "C3H6N6", "space_group": "P2_1/c", "share_of_atoms": 0.227, "formation_energy_eV_per_atom": -0.23}, {"formula": "N2", "space_group": "P4_2/mnm", "share_of_atoms": 0.182, "formation_energy_eV_per_atom": -0.047, "structure_is_from": "the Materials Project"}, {"formula": "C", "share_of_atoms": 0.091}], "energy_above_that_mixture_meV_per_atom": 300}, "measured": ["Measured at 100 K: a = 6.648 Å, b = 5.119 Å, c = 13.713 Å and β = 109.22° (Kumasaki et al., Acta Crystallographica E, 2001; COD 2200020). The relaxed volume is 6.5% smaller. In the measured cell, the relaxed fractional coordinates put every atom but H within 0.07 Å of its measured place, and every H within 0.16 Å. A measured place of H is often rough, above all where it was found with X-rays, which hardly see H and put it too near the atom that it is bonded to.", "Measured: volume 10.02 Å³/atom (100 K, diffraction)."], "structure": {"cell": {"a": 6.304, "b": 5.088, "c": 13.565, "beta": 108.73}, "sites": [["C", "4e", 0.1586, 0.2367, 0.4085], ["C", "4e", 0.2653, 0.2177, 0.5252], ["H", "4e", 0.0551, 0.0179, 0.2746], ["H", "4e", 0.1717, 0.6611, 0.8884], ["H", "4e", 0.1533, 0.1872, 0.0616], ["H", "4e", 0.4227, 0.1718, 0.0467], ["O", "4e", 0.1019, 0.0422, 0.87], ["N", "4e", 0.1314, 0.0168, 0.3535], ["N", "4e", 0.3077, 0.559, 0.0576], ["N", "4e", 0.3491, 0.6028, 0.1505], ["N", "4e", 0.387, 0.6678, 0.2342]], "relaxed_in": "r²SCAN+rVV10", "before_relaxation": {"source": "a measured one from the Crystallography Open Database", "space_group": "P2_1/c", "cell": {"a": 6.648, "b": 5.119, "c": 13.713, "beta": 109.22}, "sites": [["C", "4e", 0.1576, 0.2354, 0.4087], ["C", "4e", 0.2636, 0.2198, 0.5237], ["H", "4e", 0.0534, 0.018, 0.2814], ["H", "4e", 0.1645, 0.635, 0.8875], ["H", "4e", 0.1701, 0.196, 0.0601], ["H", "4e", 0.3995, 0.181, 0.0425], ["O", "4e", 0.101, 0.0469, 0.8692], ["N", "4e", 0.1288, 0.0161, 0.3544], ["N", "4e", 0.3083, 0.5552, 0.0564], ["N", "4e", 0.3475, 0.5954, 0.1493], ["N", "4e", 0.3843, 0.6566, 0.2325]]}}, "notes_on_the_results": {"notes": ["DFT reaches this structure both by itself and after a learned potential has taken the relaxation's first steps. No distortion of lower symmetry was looked for, except any that an order of spins or orbitals brings, so the crystal may be unstable against one.", "Its volume ends 6% smaller than in the measured structure from which it began. The calculation leaves out thermal and zero-point expansion.", "The strongest bonds, judged by their lengths, form separate C₂H₄ON₄ groups, and the shortest contact between those is H–O at 1.92 Å. Between atoms other than H it is O–N at 2.86 Å.", "The relaxed crystal is itself among the listed phases, and the Materials Project or the COD lists a sample in its space group.", "No moments survive from a start with parallel spins.", "The band gap is direct, at Γ."]}, "run_times": {"relaxation_and_ground_state": ["The learned potential PET-MAD, first guess at the structure, which DFT may not use (44 atoms): 28 s on 4 vCPUs (AMD EPYC).", "r²SCAN+rVV10 single point, 2 runs (44 atoms, 24 k-points, spin-polarised): 9 to 11 s each on 16 vCPUs (AMD EPYC).", "r²SCAN+rVV10 relaxation, 5 runs (44 atoms): from 6 s (24 k-points, 2 steps) to 22 s (24 k-points, 14 steps) on 16 vCPUs (AMD EPYC), summing to 68 s.", "r²SCAN+rVV10 single point with band energies, 2 runs (44 atoms, 24 k-points): 7 s (bands at 5 k-points) and 8 s (bands at 70 k-points) on 16 vCPUs (AMD EPYC).", "Together these used 29 vCPU-minutes."]}}